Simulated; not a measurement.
{"formula": "Au3In", "space_group": "Pmmn", "property": "relaxed structure and formation energy", "method": {"name": "r²SCAN", "program": "dft", "known_error": "On alloys and other crystals with few anions or none in our tests, it missed measured formation enthalpies by 0.05 eV per atom and volumes by 1.5% on average."}, "notes": ["A learned potential took the relaxation's first steps, and DFT finished it. No distortion of lower symmetry was looked for, except any that an order of spins or orbitals brings, so the crystal may be unstable against one.", "The values with spin–orbit coupling rest on a further run, with no atom moved. All the others leave it out.", "The hull is built from a list of measured and predicted phases of these elements, in the same method. Most of those were relaxed by a learned potential and then loosely by DFT, which in a few left the potential's cell as it was.", "In our tests the cohesive energies of 22 transition metals missed by 0.4 eV per atom on average, and a compound carries its elements' errors in proportion.", "The states at the Fermi level are averaged over about 0.1 eV.", "A label such as Au1 counts that element's sites, in the structure's order.", "The formation energy is relative to fcc Au and tetragonal In."], "structure": {"origin_choice": 2, "cell": {"a": 4.729, "b": 6.001, "c": 5.186}, "sites": [["Au", "2a", 0.25, 0.25, 0.1626], ["Au", "4e", 0.25, 0.0017, 0.6658], ["In", "2b", 0.25, 0.75, 0.1702]], "relaxed_in": "r²SCAN", "before_relaxation": {"source": "a measured one from the Crystallography Open Database", "space_group": "Pmmn", "origin_choice": 2, "cell": {"a": 4.746, "b": 5.864, "c": 5.168}, "sites": [["Au", "2a", 0.25, 0.25, 0.17], ["Au", "4e", 0.25, 0, 0.667], ["In", "2b", 0.25, 0.75, 0.17]]}}, "values": {"formation_energy_eV_per_atom": -0.141, "energy_above_hull_meV_per_atom": 1, "cohesive_energy_eV_per_atom": 3.31, "band_gap_eV": 0.0, "states_at_fermi_level_per_eV_per_atom": 0.31, "unenhanced_sommerfeld_coefficient_mJ_per_K2_per_mol_of_atoms": 0.73, "density_g_per_cm3": 15.92, "volume_Å3_per_atom": 18.4, "magnetic_order": "none", "formation_energy_with_spin_orbit_eV_per_atom": -0.138, "band_gap_with_spin_orbit_eV": 0.0, "states_at_fermi_level_with_spin_orbit_per_eV_per_atom": 0.32, "dimensions_of_bonding": 3, "is_polar": false, "nearest_neighbours_Å": {"Au–In": 2.92}, "neighbours": {"Au1": "4 In (2 at 2.93 and 2 at 3.00 Å) and 8 Au (4 at 2.94, 2 at 2.98 and 2 at 3.01 Å) [anticuboctahedron]", "Au2": "4 In (2 at 2.92, 1 at 2.98 and 1 at 3.02 Å) and 8 Au at 2.92 to 3.02 Å [anticuboctahedron]", "In": "12 Au at 2.92 to 3.02 Å [anticuboctahedron]"}, "lowest_mixture_of_other_formulas": [{"formula": "Au10In3", "space_group": "P6_3/m", "share_of_atoms": 0.929, "formation_energy_eV_per_atom": -0.131, "structure_is_from": "the Materials Project"}, {"formula": "AuIn", "space_group": "Cmcm", "share_of_atoms": 0.071, "formation_energy_eV_per_atom": -0.28, "structure_is_from": "our own calculations"}], "energy_above_that_mixture_meV_per_atom": 1}, "measured": ["Measured at an unlisted temperature: a = 4.746 Å, b = 5.864 Å and c = 5.168 Å (Zeitschrift für Metallkunde 50, 442, 1959; COD 1510500). The relaxed volume is 2.3% larger. In the measured cell, the relaxed fractional coordinates put every atom within 0.04 Å of its measured place.", "Measured: volume 17.98 Å³/atom (diffraction)."], "notes_on_the_results": {"notes": ["Learned potentials relaxed some other structures of this formula and put them higher, and DFT didn't calculate them, so one may still be lower. The nearest are in space groups Pm-3m and P-6m2, and are estimated to lie about 25 and 120 meV per atom higher.", "The relaxed crystal is itself among the listed phases, one from the Materials Project, and the Materials Project or the COD lists a sample in its space group.", "No lower state came from starting with parallel spins."]}, "run_times": {"relaxation_and_ground_state": ["r²SCAN single point, 5 runs (8 atoms): from 14 s (240 k-points, light settings) to 35 s (588 k-points) on 4 vCPUs, summing to 2.0 min.", "r²SCAN relaxation (8 atoms, 280 k-points, 10 steps): 2.3 min on 16 vCPUs (Intel Xeon).", "r²SCAN single point with band energies (8 atoms, 300 k-points, bands at 270 k-points): 9 s on 16 vCPUs (AMD EPYC).", "r²SCAN single point with density of states (8 atoms, 128 k-points, 1,024-point k-mesh for the density of states): 21 s on 4 vCPUs (AMD EPYC).", "r²SCAN+SOC single point with density of states (8 atoms, 128 k-points, 1,024-point k-mesh for the density of states): 63 s on 16 vCPUs (AMD EPYC).", "Together these used 66 vCPU-minutes."]}}